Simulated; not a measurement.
{"formula": "CuZn2AlSe4", "space_group": "I-42m", "property": "surface energy and band edges", "of": {"face": "(0 0 1)", "termination": "half a plane of Zn, with 2 Se at 1.43 Å beneath it as cut"}, "method": {"name": "r²SCAN on a slab, with HSE06 for the band edges that are marked so", "program": "dft", "known_error": "In our tests on ten faces, ionisation energies were on average 0.4 eV off in HSE06 and 0.8 in r²SCAN, and up to 1.1 and 1.7 too low (MgO), and seven faces' affinities 0.3 and 0.4 eV off on average, and up to 0.9 and 1.2; the surface energy is untested."}, "notes": ["The cut leaves half of one plane on each side, and a face that ends in a whole plane can have very different values.", "The cut breaks 12.6 Zn–Se (2.45 Å) bonds per nm², for the two new faces together.", "The slab is bare and stoichiometric. A learned potential (PET-OMat) chose its cut and starting positions, from which r²SCAN relaxed it, with its middle held. A reconstruction may have been missed.", "The remaining notes are on the crystal's structure and ground state.", "r²SCAN puts Cu's and Ag's filled d levels too high, so such a compound's gap is typically 0.6 to 1.1 eV too narrow, and can close."], "caution": "Some of these results are doubtful; see the notes after them.", "values": {"surface_energy_J_per_m2": 0.57, "ionisation_energy_eV": 5.08, "electron_affinity_eV": 3.62, "ionisation_energy_hse06_eV": 5.66, "electron_affinity_hse06_eV": 3.42, "gap_at_face_eV": 1.47, "tensile_surface_stress_averaged_over_directions_N_per_m": -0.1, "outer_atoms_move_out_from_slab_middle_A": {"Zn": -1.3}}, "structure": {"cell": {"a": 5.633, "c": 11.182}, "sites": [["Cu", "2a", 0, 0, 0], ["Zn", "4d", 0, 0.5, 0.25], ["Al", "2b", 0, 0, 0.5], ["Se", "8i", 0.2485, 0.2485, 0.3781]], "relaxed_in": "r²SCAN", "starting_structure": "a calculated one, made by putting other elements into a structure from the Materials Project or the Crystallography Open Database and relaxing it with the learned potential PET-OMat", "slab": {"atoms": 32, "thickness_A": 22.4, "surface_cell": {"a": 5.63, "b": 5.63, "gamma": 90.0}}}, "ground_state": {"method": "r²SCAN", "program": "dft", "energy_above_hull_meV_per_atom": 0, "magnetic_order": "none"}, "notes_on_the_results": {"notes": ["Relaxing moves Zn atoms by up to 1.3 Å, so the values are of a face that has rearranged, and may no longer end as it was cut."]}, "run_times": {"this_property": ["The learned potential PET-OMat, first guess at the structure, which DFT may not use (8 atoms): 14 s on 4 vCPUs (AMD EPYC).", "The learned potential PET-OMat, screening and relaxations of candidate slabs, 3 runs (at most 128 atoms): from 33 s (1 face) to 6.3 min (13 faces) on 16 vCPUs (AMD EPYC), summing to 7.9 min.", "r²SCAN single point, 4 runs (cell with vacuum): from 23 s (40 atoms, 9 k-points) to 55 s (64 atoms, 8 k-points) on 16 vCPUs (AMD EPYC), summing to 2.3 min.", "r²SCAN single point, 9 runs: from 11 s (8 atoms, 63 k-points) to 70 s (32 atoms, 16 k-points, cell with vacuum) on 4 vCPUs (AMD EPYC), summing to 5.0 min.", "r²SCAN relaxation in a fixed cell, 6 runs (cell with vacuum): from 15 s (24 atoms, 9 k-points, 5 steps) to 59 s (64 atoms, 6 k-points, 4 steps) on 16 vCPUs (AMD EPYC), summing to 3.1 min.", "r²SCAN single point with band energies, 3 runs (cell with vacuum): from 38 s (32 atoms, 16 k-points, bands at 28 k-points) to 2.8 min (64 atoms, 8 k-points, bands at 18 k-points) on 16 vCPUs (AMD EPYC), summing to 4.1 min.", "r²SCAN single point with band energies (8 atoms, 75 k-points, bands at 1 k-point): 8 s on 4 vCPUs (AMD EPYC).", "HSE06 single point (8 atoms, 75 k-points): 16 s on 16 vCPUs (AMD EPYC).", "HSE06 single point, 3 runs (cell with vacuum): from 3.6 min (24 atoms, 4 k-points) to 62 min (48 atoms, 3 k-points) on 16 vCPUs (AMD EPYC), summing to 69 min.", "Together these used 24 vCPU-hours.", "These runs were for 3 cuts of its faces together."]}}